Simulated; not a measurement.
{"formula": "Sr2TiVO6", "space_group": "C2/m", "property": "magnetic ordering temperature, exchange couplings and magnons", "method": {"name": "r²SCAN+U (U = 1.4 eV on Ti and 1 eV on V) fit to collinear orders' energies, with a classical Monte Carlo", "program": "The DFT code and UppASD 6.0.2", "known_error": "On oxides and fluorides with a U it was mostly too low, and came within a quarter of the measured ordering temperature for 7 of 9 in our first test but only 1 of 11 in a second, where it gave 0.1 to 2 times the measured one, and it was far too high for a ferromagnetic iodide."}, "notes": ["The couplings are from the energies of collinear orders, with the relaxed crystal held. 14 runs were made, in cells of up to 40 atoms. The k-meshes have 42 to 81 points.", "The Curie–Weiss temperature is much rougher than an ordering temperature, and can have the wrong sign where couplings compete.", "A coupling's neighbours are the number of such pairs that an atom of its first site has, on average.", "With the same couplings, quantum spins S would have mean-field and Curie–Weiss temperatures (S + 1)/S times as large as these classical ones.", "With a U the couplings and magnons may still be too strong. Classical spins order too low, which can hide that in the temperature.", "The remaining notes are on the crystal's structure and ground state.", "r²SCAN+U can choose the wrong magnetic order, or give one to a crystal that really has none.", "A U can give moments to a compound with one d electron that really has none, as it does the metal SrVO₃, and VO₂, whose ions really pair.", "With a U, an order of the d orbitals can distort a crystal far more than it really does."], "caution": "Some of these results are doubtful; see the notes after them.", "structure": {"cell": {"a": 9.515, "b": 5.499, "c": 5.451, "beta": 124.85}, "sites": [["Sr", "4i", 0.2503, 0, 0.7503], ["Ti", "2a", 0, 0, 0], ["V", "2d", 0, 0.5, 0.5], ["O", "4i", 0.2493, 0, 0.2552], ["O", "8j", 0.0031, 0.2519, 0.749]], "relaxed_in": "r²SCAN+U (U = 1.4 eV on Ti and 1 eV on V)", "starting_structure": "a calculated one from the Alexandria database"}, "values": {"neel_temperature_K": 6.3, "mean_field_temperature_K": 10, "curie_weiss_temperature_K": -17, "model_keeps_the_order": true, "magnon_bandwidth_meV": null, "mean_spins_with_what_they_induce_μB": {"V": 1.0}, "chief_couplings": [{"pair": "V–V", "distance_Å": 5.45, "neighbours": 2, "spins": "opposed", "J_meV": -0.33}, {"pair": "V–V", "distance_Å": 5.5, "neighbours": 4, "spins": "opposed", "J_meV": -0.47}, {"pair": "V–V", "distance_Å": 5.5, "neighbours": 4, "spins": "parallel", "J_meV": -0.24}, {"pair": "V–V", "distance_Å": 7.74, "neighbours": 4, "spins": "opposed", "J_meV": -0.25}]}, "ground_state": {"method": "r²SCAN+U", "program": "dft", "energy_above_hull_meV_per_atom": 9, "magnetic_order": "antiferromagnetic"}, "notes_on_the_results": {"notes": ["They are fitted to E = −Σ J e·e over pairs of unit vectors, so a positive J favours parallel spins. There are 5 couplings, out to 7.7 Å, which take in those of longer bonds. Of the couplings, 1 is too small to tell from none, and taken as none. The fit misses the energies by 0.11 meV per spin, where those energies span 3.7 meV per spin. So large a misfit could hide weak couplings that matter, so the results are rough.", "All of one atom's couplings add up to: V +2.59 meV. In such a sum each counts as positive where it favours this order. In the model, parallel spins lie 3.6 meV per spin above this order, with the structure held.", "Cooled in UppASD, the model ends in a spiral or canted state, 0.01 meV per spin below this order. That gain is only 0.4% of the cooled state's energy. In that state the V–V pairs at 5.50 Å that are parallel in this order have a mean cosine of +0.71, and the V–V pairs at 5.50 Å that are opposed in this order have a mean cosine of −0.92. That is so near to this order that it counts as the same.", "Since this order isn't stable in the model, it has no magnons.", "The remaining notes are on the crystal's structure and ground state.", "The crystal's structure is within 0.1 Å of space group Fm-3m.", "The crystal's relaxation began in space group Fm-3m with 10 atoms in the primitive cell, and didn't keep that symmetry."]}, "run_times": {"this_property": ["r²SCAN+U single point, 14 runs (spin-polarised): from 13 s (20 atoms, 81 k-points) to 55 s (40 atoms, 48 k-points) on 16 vCPUs (AMD EPYC), summing to 8.9 min.", "UppASD, classical Heisenberg Monte Carlo temperature scan with the model's ground state (2 spins and 14 couplings per cell, supercells of some thousands of spins): 54 s on 16 vCPUs (AMD EPYC).", "Together these used 2.6 vCPU-hours."]}}